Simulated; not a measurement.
{"formula": "SrS", "space_group": "Fm-3m", "property": "doping limits", "method": {"name": "r²SCAN+rVV10 supercells of the charged native defects, at one k-point, corrected for their size, and set against HSE06's band edges", "program": "VASP 6.6.1, with our DFT code for the band edges and the permittivity, and pydefect 0.10.1 for the correction", "known_error": "Where two crystals' limits differed by 0.75 eV or more, the one with the lower value had reached the higher measured carrier density in 26 of 26 p-type pairs, mostly against three oxides, and 36 of 47 n-type ones, and in wide gaps the limits can be too hopeful by 0.7 eV or more."}, "notes": ["A limit is the Fermi level at which the first of these native defects costs nothing, and says nothing of whether a dopant dissolves or is shallow.", "The remaining notes are on the crystal's structure and ground state.", "The gap in r²SCAN+rVV10 is typically 20 to 30% too narrow, by our tests."], "structure": {"cell": {"a": 6.016}, "sites": [["Sr", "4a", 0, 0, 0], ["S", "4b", 0.5, 0.5, 0.5]], "relaxed_in": "r²SCAN+rVV10", "starting_structure": "a measured one from the Crystallography Open Database"}, "values": {"host_band_gap_eV": 3.45, "p_type_limit_above_valence_band_eV": -0.52, "n_type_limit_below_conduction_band_eV": -1.52, "growth_for_these_limits": "the best for each doping"}, "ground_state": {"method": "r²SCAN+rVV10", "program": "our DFT code", "energy_above_hull_meV_per_atom": 0, "magnetic_order": "none"}, "notes_on_the_results": {"notes": ["The limits are from vacancies of Sr and S; interstitial Sr and S; the antisites S on Sr and Sr on S. Net charges are in brackets, with any spin. With its electrons paired, each is taken at its usual charges, or, if it has none, at growing charges of both signs, up to one that is too great for it, and beyond 4 only as far as its ions' full charges lead. Unpaired electrons are tried where one of those states has a level for them. A listed state needn't be the defect's stable one anywhere in the gap, and at a high charge may include carriers that the host traps beside it. The supercell has 54 atoms, and its images lie 12.8 Å apart. There, at one mean-value k-point, away from Γ, VASP relaxed 36 defect structures with PBEsol, and then, with r²SCAN+rVV10, each defect's best at each charge that it held. A relaxation stops, often at its first step in the second functional, once it is predicted to gain under 4 meV more in the first or 8 meV in the second, and that gain is counted. One that runs out of steps may have up to 50 meV left. The size correction (after Kumagai and Oba) uses a static permittivity of 10.2.", "Aligned by the mean electrostatic potential, HSE06's valence-band top lies 0.40 eV below r²SCAN+rVV10's, and its conduction-band bottom 0.22 eV above r²SCAN+rVV10's, whose gap is 2.82 eV with the supercell's settings. The chemical potentials are bounded by the crystal's competing phases, calculated in our DFT code with r²SCAN+rVV10 at 0 K. Any lower form of its own formula is ignored.", "p-type limit: −0.52 eV, counted from the valence-band top into the gap, and so inside the band. Only with the Fermi level there would S on Sr (2+) and the S vacancy (2+) cost nothing. In a gap this wide, the error in that edge leaves it open whether p-type doping is hindered. This is in the growth that favours p-type doping most, with chemical potentials, counted from the elements at 0 K, of −4.97 eV for Sr and 0.00 eV for S.", "In that growth, with the Fermi level at the valence-band top, the formation energies, in the order in which the donors would pin it, are 1.03 eV for S on Sr (2+), 1.03 eV for the S vacancy (2+), 5.80 eV for Sr on S (4+), 3.62 eV for interstitial Sr (2+), 1.82 eV for S on Sr (+, spin 1/2), 6.36 eV for Sr on S (3+, spin 1/2), 2.53 eV for the S vacancy (+, spin 1/2), 8.38 eV for Sr on S (2+), 6.79 eV for interstitial Sr (+, spin 1/2) and 11.21 eV for Sr on S (+, spin 1/2). S on Sr (2+) has 3 S at 2.12 Å, where Sr had 6 S at 3.01 Å (of which 3 S are now 3.40 Å away), and lies 0.6 Å off the site.", "n-type limit: −1.52 eV, counted from the conduction-band bottom into the gap, and so inside the band. Only with the Fermi level there would the Sr vacancy (2−) cost nothing. This is in the growth that favours n-type doping most, with chemical potentials, counted from the elements at 0 K, of 0.00 eV for Sr and −4.98 eV for S, in equilibrium with elemental Sr.", "In that growth, with the Fermi level at the conduction-band bottom, the formation energies, in the order in which the acceptors would pin it, are 3.05 eV for the Sr vacancy (2−), 7.43 eV for Sr on S (3−, spin 1/2), 10.44 eV for S on Sr (4−), 6.13 eV for Sr on S (2−), 6.36 eV for interstitial S (2−), 9.57 eV for S on Sr (3−, spin 1/2), 8.72 eV for S on Sr (2−), 6.00 eV for the Sr vacancy (−, spin 1/2), 6.84 eV for interstitial S (−, spin 1/2) and 10.41 eV for S on Sr (−, spin 1/2). Where a defect costs more at a greater charge, by these energies it never takes that charge with the Fermi level in the gap. Around the Sr vacancy (2−), its 6 nearest S (at first 3.01 Å away) move about 0.15 Å outwards.", "HSE06 often falls short in a gap this wide. DD-RSH-CAM, a hybrid whose exact exchange follows the crystal's screening in r²SCAN, puts the band edges 4.3 eV apart, by our DFT code and without spin–orbit coupling. With its edges in place of HSE06's, the same defects would give a p-type limit of −0.04 eV and an n-type limit of −1.18 eV. In our tests on four oxides and nitrides, published n-type limits lay within about 0.2 eV of DD-RSH-CAM's, and three p-type ones between the two hybrids'.", "S on Sr (4+) and S on Sr (3+) are left out, since each doesn't hold that charge here, and takes electrons from the valence band or from distant atoms. The S vacancy (2−), the S vacancy (−), Sr on S (4−) and Sr on S (−) are left out, since each doesn't hold that charge here, and gives electrons to the conduction band or to distant atoms. Whether a defect holds a charge was tested only in PBEsol or r²SCAN, so a state that is left out might be held with the Fermi level between r²SCAN's band edge and HSE06's. Both limits lie beyond r²SCAN's own band edges, so such a state could pin the Fermi level sooner. A hole or an electron in a wide orbital that is made of a band's own states is taken to move with that band's edge from r²SCAN to HSE06. The formation energies above include that change, which is 0.22 eV for interstitial Sr (+, spin 1/2), 0.40 eV for the Sr vacancy (−, spin 1/2), 0.87 eV for Sr on S (2−) and 0.87 eV for Sr on S (3−, spin 1/2). Far inside a band, a charge state that wasn't calculated can form first. So may one that the defect doesn't hold at the band's edge. Such a limit can therefore be too hopeful, by up to about 1 eV."]}, "run_times": {"this_property": ["Our DFT code, r²SCAN single point, 2 runs (2 atoms): 4 s (9×9×9 k-mesh) and 6 s (6×6×6 k-mesh) on 4 vCPUs (AMD EPYC).", "Our DFT code, r²SCAN single point with band energies, 3 runs (2 atoms): from 4 s (6×6×6 k-mesh, bands at 46 k-points) to 4 s (7×7×7 k-mesh, bands at 4 k-points) on 4 vCPUs (AMD EPYC), summing to 12 s.", "Our DFT code, HSE06 single point (2 atoms, 6×6×6 k-mesh): 4 s on 16 vCPUs (AMD EPYC).", "Our DFT code, r²SCAN DFPT Γ-point phonons, permittivity and Born charges with their ground state (2 atoms, 6×6×6 k-mesh, further k-points of its own for the field's response): 7 s on 4 vCPUs (AMD EPYC).", "pydefect, finite-size charge corrections, 56 runs: 2 to 3 s each on 4 vCPUs (AMD EPYC), summing to 2.5 min.", "Our DFT code, r²SCAN DFPT permittivity and Born charges with their ground state (2 atoms, 6×6×6 k-mesh, further k-points of its own for the field's response): 5 s on 4 vCPUs (AMD EPYC).", "Our DFT code, RPA@r²SCAN dielectric matrix at one q-point with its ground state (2 atoms, 2×2×2 k-mesh, 489 empty bands, 150 eV screening cutoff): 3 s on 4 vCPUs (AMD EPYC).", "Our DFT code, DD-RSH-CAM single point (2 atoms, 6×6×6 k-mesh): 5 s on 16 vCPUs (AMD EPYC).", "Its runs, timed or not, include those on the perfect crystal, and any on an element, but not those behind its hull of competing phases."]}}